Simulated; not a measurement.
{"formula": "Rb2CoVS4", "space_group": "Fddd", "property": "band gap and magnetic moments under pressure", "method": {"name": "r²SCAN+rVV10, from cells of slightly less and more volume with the shape and atoms relaxed, at 0 K", "program": "dft", "known_error": "In our tests of r²SCAN on nine mostly stiff crystals without moments, the gap's dE/d ln V was on average 1.0 eV from the measured one and its dE/dP 7 meV per GPa, though a soft crystal's error per GPa can be many times that, and those tests say nothing of a magnet's slopes."}, "notes": ["The remaining notes are on the crystal's structure and ground state.", "r²SCAN's large moments can open a gap in a chalcogenide or pnictide of Fe, Co or Ni that is really a metal, as FeSe is, though a real gap may also be over twice as wide.", "r²SCAN+rVV10 can choose the wrong magnetic order, or give one to a crystal that really has none."], "caution": "Some of these results are doubtful; see the notes after them.", "values": {"gap_slope_with_pressure_meV_per_GPa": 6.5, "gap_slope_with_log_volume_eV": -0.14, "least_direct_gap_slope_with_log_volume_eV": 0.48, "log_moment_slope_with_log_volume": 0.38, "hydrostatic_bulk_modulus_GPa": 22.2}, "structure": {"origin_choice": 2, "cell": {"a": 5.403, "b": 13.149, "c": 23.336}, "sites": [["Rb", "16g", 0.125, 0.125, 0.4476], ["Co", "8a", 0.125, 0.125, 0.125], ["V", "8b", 0.125, 0.125, 0.625], ["S", "32h", 0.1165, 0.2804, 0.9276]], "relaxed_in": "r²SCAN+rVV10", "starting_structure": "a calculated one from the Alexandria database"}, "ground_state": {"method": "r²SCAN+rVV10", "program": "dft", "energy_above_hull_meV_per_atom": 0, "band_gap_eV": 0.77, "magnetic_order": "antiferromagnetic", "kind_of_order_is_decided_in_this_method": false}, "notes_on_the_results": {"notes": ["With 2% less and more volume (steps of 0.02 in ln V), and the shape and atoms relaxed, in the same magnetic order, the pressure changes by +0.47 and −0.42 GPa, which is a bulk modulus of 22.2 GPa. Each 1% of volume changes a by 0.10%, b by 0.47% and c by 0.43%.", "The r²SCAN+rVV10 gap changes by +1 meV when squeezed and by −5 meV when stretched, so dE/d ln V is −0.14 eV and dE/dP is 6.5 meV per GPa. The two sides differ, so that slope is rough.", "The least direct gap changes by −9 meV when squeezed and by +10 meV when stretched, so its dE/d ln V is 0.48 eV and its dE/dP is −21.6 meV per GPa.", "The integral of the spin density's size, which is 0.38 μB per atom, changes by −0.77% when squeezed and by +0.75% when stretched, so d ln m/d ln V is 0.38.", "Its elastic constants didn't settle whether the structure is mechanically stable, and these results are for it with its symmetry kept.", "A slope of under 1 eV in the volume is within the method's error, so even its sign is unsure.", "The remaining notes are on the crystal's structure and ground state.", "The magnetic order is undecided, since the lowest states are too close to rank with confidence.", "The gap depends on the order: in r²SCAN+rVV10 and on the same k-points, another state, with a net moment of 2.0 μB per formula unit, has a gap that is 0.09 eV narrower.", "In its magnetic order, a distortion strains the crystal by up to 0.7% and shifts atoms by up to 0.04 Å, which is averaged out in the structure that is given."]}, "run_times": {"this_property": ["r²SCAN+rVV10 relaxation in a fixed cell, 9 runs (32 atoms, 48 k-points, spin-polarised): from 20 s (1 step) to 2.4 min (6 steps) on 16 vCPUs, summing to 7.3 min.", "r²SCAN+rVV10 single point with band energies, 3 runs (32 atoms, 48 k-points, spin-polarised): from 27 s (bands at 26 k-points) to 32 s (bands at 25 k-points) on 16 vCPUs (AMD EPYC), summing to 89 s.", "Together these used 2.4 vCPU-hours."]}}